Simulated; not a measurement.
{"material": "amorphous SiO₂/largely crystalline HfO₂ with an oxide layer of 75% B and 25% P", "family": "dipole layers between amorphous silica and largely crystalline hafnia", "design": {"dopant": "P", "codopant": "B", "share": 75}, "added_cations_1e14_per_cm2": {"B": 5.44, "P": 1.81}, "method": "Learned potentials made this structure. NEP89 quenched the two films, and PET-MAD relaxed them, and then, with every mass set to 25 u, melted the middle of the stack at 5000 K, held it at 3200 K for 4.5 ps, cooled it to 1400 K in 9 ps and then to 100 K, and relaxed it. r²SCAN at 500 eV (PAW, Γ point, dipole correction) then relaxed it for up to 12 steps, towards 0.12 eV/Å. Atoms tagged 0 stayed where the potentials put them, and those tagged 2 moved as one body. The undoped stacks' and crystalline oxides' values were calculated beforehand in the DFT code, with the same PAW files. A threshold shift is the vacuum step of a blank, which is the same stack with a layer of HfO₂, less this stack's. In trials with P alone, no chain of bonds joined the silica to the hafnia in 3 of 16 cells. The shift of such a cell is that of two separate faces with the oxide between them, and not of a bonded gate stack.", "check_against_measurements": "This method missed its check: for six elements, differences between mean shifts were 0.32 V off, where 0.25 was allowed and predicting no change gives 0.44. That supports a large change's direction, and not its size. The other quantities are unchecked. No measured shift was compared for B. No measured shift was compared for P.", "limits": "There is no silicon channel, gate metal or fixed charge, and the layer was put at the interface by hand. The potentials have no explicit long-range electrostatics. PET-MAD's energies favour large dipoles more than r²SCAN's do, so it probably exaggerates differences between layers. The slab's free faces can set its gap. The melt's height is fixed by an assumed volume for each oxide, which the added thickness mostly repeats.", "note": "This is one small glass. Its step scatters from glass to glass by 0.6 to 1.2 V, depending on the layer, so only the mean of many is a prediction. A state's shares are as the DFT code divides it among the atoms, and another division would give other shares.", "zero_of_the_shifts": "The blank only adds HfO₂ to HfO₂, which should shift nothing, yet its vacuum step lies 0.26 ± 0.05 V from that of the stack with no layer, for an unknown cause. So the zero of these shifts is unsure by about that much, and those from the blank were mostly more negative than the measured ones.", "threshold_shift_of_all_cells_V": {"mean": -0.31, "standard_error": 0.099, "cells": 124, "mean_from_the_stack_with_no_layer": -0.061}, "r2SCAN": {"vacuum_step_hafnia_less_silica_eV": -0.641, "slab_gap_eV": 4.188, "highest_filled_state_shares": {"O": 0.96, "Si": 0.0, "Hf": 0.04, "B": 0.0, "P": 0.0}, "lowest_empty_state_shares": {"O": 0.44, "Si": 0.0, "Hf": 0.55, "B": 0.0, "P": 0.0}, "threshold_shift_V": -0.461, "largest_force_left_eV_per_angstrom": 0.102, "dopants": {"B": {"effective_coordination_number": 2.9, "oxygen_bond_angstrom": 1.368, "share_of_its_oxygens_on_Si": 0.38, "share_of_its_oxygens_on_Hf": 0.5}, "P": {"effective_coordination_number": 3.95, "oxygen_bond_angstrom": 1.537, "share_of_its_oxygens_on_Si": 0.12, "share_of_its_oxygens_on_Hf": 0.62}}, "Si_O_Si_bridges": 42, "oxygens_on_one_Si": 12, "O_O_bonds": 0}, "structure_from_the_learned_potentials": {"cell_angstrom": [10.5, 10.5, 29.0], "elements": "O Si O Si O O Si Si O Si O Si O O O O Si O O O O Si Si O O O Si O O O O O Si O O O O Si O O O O Si O O Si Si Si O O O Si O O Si O O O O O O Si Si O O O O O Si Si Si Si O O O O O Hf O Hf O Hf O O O O Hf O O O Hf O O O Hf Hf O O O O O Hf O O O Hf O O O O O Hf Hf Hf Hf Hf Hf O O Hf O O O O Hf Hf O Hf O O Hf O Hf O O O O Hf Hf Hf O O O O O O O O O O B B B B O B O O B O P O P O O O", "tags": "1100011110000011101010000110011010101000100101000000110010011111111111001212111211112212122112111112212212221221121221222122121222221111221212111111111111111111111111", "positions_angstrom": [[0.692, 8.18, 10.488], [7.876, 1.148, 10.306], [5.775, 4.204, 5.53], [0.482, 7.724, 6.173], [7.397, 4.171, 7.54], [2.928, 3.94, 10.004], [3.515, 10.04, 12.205], [7.861, 4.447, 16.716], [6.07, 2.323, 13.333], [7.151, 4.893, 6.093], [1.87, 5.605, 8.409], [2.647, 4.184, 8.419], [4.549, 8.046, 6.431], [10.038, 4.964, 7.405], [7.043, 2.394, 9.63], [6.971, 5.483, 10.661], [6.442, 6.72, 9.777], [0.224, 9.252, 5.629], [7.771, 7.609, 9.513], [6.677, 8.81, 7.544], [4.736, 0.624, 12.222], [1.114, 0.074, 6.082], [10.056, 5.0, 5.774], [2.691, 8.866, 8.334], [0.391, 0.531, 7.45], [1.123, 6.302, 12.352], [3.561, 4.197, 11.475], [0.072, 7.45, 7.749], [1.223, 1.496, 5.3], [10.334, 5.786, 9.943], [8.313, 2.246, 14.348], [8.544, 4.627, 5.269], [2.207, 8.618, 9.906], [0.797, 4.043, 5.293], [2.469, 4.076, 12.641], [3.434, 2.932, 5.585], [7.08, 10.254, 9.924], [5.918, 7.465, 7.062], [4.088, 4.281, 7.684], [10.306, 6.548, 5.291], [7.885, 2.843, 16.79], [8.363, 1.619, 7.635], [0.286, 5.98, 8.429], [8.152, 4.024, 12.339], [2.669, 10.062, 6.135], [7.85, 5.601, 12.046], [9.507, 0.617, 8.257], [7.537, 9.067, 8.89], [5.611, 6.534, 8.355], [2.092, 7.518, 6.121], [8.942, 9.605, 8.362], [4.738, 3.371, 6.487], [7.933, 1.386, 11.875], [9.449, 1.121, 9.812], [7.131, 2.637, 8.024], [1.788, 3.089, 7.547], [9.115, 6.635, 11.911], [5.706, 2.26, 7.258], [6.842, 6.506, 6.125], [5.58, 7.667, 10.769], [2.704, 9.929, 10.787], [7.733, 2.583, 12.926], [4.196, 7.256, 11.476], [3.048, 7.326, 10.359], [4.264, 5.657, 11.785], [9.222, 5.256, 17.08], [3.934, 8.488, 12.557], [0.539, 9.976, 14.562], [1.643, 5.22, 13.472], [0.08, 6.787, 11.204], [1.808, 2.898, 5.909], [3.081, 8.616, 6.769], [10.479, 7.747, 15.193], [1.993, 8.954, 23.727], [8.648, 4.654, 19.988], [5.493, 8.952, 23.723], [3.816, 5.625, 17.818], [0.177, 8.316, 19.977], [5.758, 4.521, 20.012], [3.744, 2.555, 23.289], [10.34, 1.157, 17.094], [4.782, 3.854, 18.111], [5.837, 2.01, 18.938], [0.828, 2.987, 18.357], [3.746, 4.024, 21.898], [7.246, 4.023, 21.907], [6.639, 8.745, 16.387], [2.002, 6.511, 23.671], [2.097, 8.399, 20.214], [0.243, 4.027, 21.91], [7.243, 2.55, 23.293], [1.121, 6.335, 17.327], [5.387, 7.174, 19.702], [8.993, 6.51, 23.678], [3.427, 6.957, 19.572], [0.387, 5.164, 18.643], [8.659, 1.783, 19.239], [6.35, 0.012, 15.472], [1.887, 5.489, 19.961], [1.997, 3.703, 23.719], [7.247, 1.298, 21.707], [9.064, 0.084, 18.227], [3.752, 6.552, 21.713], [0.236, 1.301, 21.712], [7.774, 7.27, 15.35], [5.496, 5.142, 22.195], [0.241, 9.273, 21.913], [7.246, 6.551, 21.716], [4.571, 2.944, 11.654], [3.742, 9.272, 21.906], [8.991, 3.702, 23.727], [6.612, 1.932, 15.486], [3.197, 6.905, 16.287], [3.745, 7.804, 23.3], [2.378, 9.956, 17.578], [0.243, 7.806, 23.306], [8.993, 5.142, 22.203], [1.912, 0.903, 18.918], [5.495, 1.258, 23.659], [7.244, 7.803, 23.303], [3.742, 1.298, 21.707], [3.156, 2.959, 18.827], [7.246, 9.27, 21.908], [5.495, 6.508, 23.672], [9.495, 7.424, 16.921], [0.242, 2.554, 23.297], [6.836, 10.358, 18.06], [5.494, 10.386, 22.19], [0.246, 6.553, 21.721], [8.991, 8.954, 23.731], [1.992, 10.39, 22.196], [5.491, 3.7, 23.72], [7.072, 6.258, 19.399], [2.559, 0.21, 13.375], [8.689, 9.302, 16.684], [9.714, 6.827, 19.086], [1.992, 1.262, 23.664], [8.992, 10.39, 22.196], [7.414, 2.971, 20.021], [1.996, 5.143, 22.197], [0.464, 3.225, 16.093], [8.99, 1.26, 23.67], [0.391, 9.117, 18.073], [5.146, 2.99, 16.375], [9.223, 9.74, 20.049], [5.42, 10.325, 20.102], [2.34, 0.751, 15.858], [7.5, 7.494, 17.923], [4.374, 0.207, 17.834], [0.931, 1.926, 14.112], [7.38, 6.17, 14.64], [5.078, 1.944, 12.396], [0.543, 3.137, 14.749], [0.306, 2.383, 17.155], [2.099, 8.665, 15.775], [2.043, 2.239, 18.78], [2.516, 5.918, 14.628], [0.417, 4.282, 14.036], [0.866, 8.722, 15.164], [7.034, 6.226, 13.305], [5.567, 0.453, 18.757], [7.358, 4.918, 15.225], [1.614, 0.599, 14.538], [3.241, 8.208, 17.963], [4.984, 7.688, 15.94], [6.738, 4.854, 17.845]]}, "structure_after_r2SCAN": {"cell_angstrom": [10.5, 10.5, 29.0], "elements": "O Si O Si O O Si Si O Si O Si O O O O Si O O O O Si Si O O O Si O O O O O Si O O O O Si O O O O Si O O Si Si Si O O O Si O O Si O O O O O O Si Si O O O O O Si Si Si Si O O O O O Hf O Hf O Hf O O O O Hf O O O Hf O O O Hf Hf O O O O O Hf O O O Hf O O O O O Hf Hf Hf Hf Hf Hf O O Hf O O O O Hf Hf O Hf O O Hf O Hf O O O O Hf Hf Hf O O O O O O O O O O B B B B O B O O B O P O P O O O", "tags": "1100011110000011101010000110011010101000100101000000110010011111111111001212111211112212122112111112212212221221121221222122121222221111221212111111111111111111111111", "positions_angstrom": [[0.666, 8.001, 10.487], [7.852, 1.139, 10.302], [5.775, 4.204, 5.53], [0.482, 7.724, 6.173], [7.397, 4.171, 7.54], [2.862, 3.881, 9.984], [3.347, 9.869, 12.248], [7.386, 4.217, 16.647], [5.89, 2.185, 13.304], [7.151, 4.893, 6.093], [1.87, 5.605, 8.409], [2.647, 4.184, 8.419], [4.549, 8.046, 6.431], [10.038, 4.964, 7.405], [7.047, 2.404, 9.627], [6.958, 5.381, 10.572], [6.425, 6.681, 9.787], [0.224, 9.252, 5.629], [7.727, 7.624, 9.561], [6.677, 8.81, 7.544], [4.524, 0.491, 12.284], [1.114, 0.074, 6.082], [10.056, 5.0, 5.774], [2.691, 8.866, 8.334], [0.391, 0.531, 7.45], [1.02, 6.053, 12.313], [3.47, 4.052, 11.471], [0.072, 7.45, 7.749], [1.223, 1.496, 5.3], [10.25, 5.687, 9.898], [8.077, 2.062, 14.399], [8.544, 4.627, 5.269], [2.168, 8.5, 9.887], [0.797, 4.043, 5.293], [2.364, 3.839, 12.61], [3.434, 2.932, 5.585], [7.048, 10.262, 9.885], [5.918, 7.465, 7.062], [4.088, 4.281, 7.684], [10.306, 6.548, 5.291], [7.426, 2.618, 16.824], [8.363, 1.619, 7.635], [0.286, 5.98, 8.429], [8.021, 3.874, 12.351], [2.669, 10.062, 6.135], [7.748, 5.442, 12.011], [9.507, 0.617, 8.257], [7.537, 9.067, 8.89], [5.611, 6.534, 8.355], [2.092, 7.518, 6.121], [8.942, 9.605, 8.362], [4.738, 3.371, 6.487], [7.833, 1.296, 11.879], [9.429, 1.108, 9.819], [7.131, 2.637, 8.024], [1.788, 3.089, 7.547], [9.03, 6.462, 11.915], [5.706, 2.26, 7.258], [6.842, 6.506, 6.125], [5.541, 7.521, 10.846], [2.591, 9.795, 10.807], [7.57, 2.45, 12.966], [4.126, 7.11, 11.489], [3.054, 7.225, 10.299], [4.143, 5.514, 11.815], [8.76, 4.98, 17.028], [3.808, 8.324, 12.568], [0.242, 9.643, 14.424], [1.442, 4.915, 13.423], [-0.006, 6.625, 11.199], [1.808, 2.898, 5.909], [3.081, 8.616, 6.769], [10.089, 7.448, 15.125], [1.553, 8.545, 23.657], [8.222, 4.262, 19.89], [5.053, 8.543, 23.652], [3.358, 5.283, 17.77], [-0.263, 7.951, 19.922], [5.362, 4.087, 19.887], [3.304, 2.146, 23.219], [9.859, 0.864, 16.986], [4.36, 3.517, 18.03], [5.394, 1.636, 18.869], [0.378, 2.682, 18.231], [3.306, 3.615, 21.828], [6.805, 3.614, 21.837], [6.274, 8.48, 16.322], [1.562, 6.102, 23.601], [1.661, 8.078, 20.133], [-0.197, 3.618, 21.84], [6.803, 2.141, 23.223], [0.589, 6.06, 17.381], [4.942, 6.745, 19.639], [8.553, 6.101, 23.608], [2.978, 6.585, 19.525], [-0.134, 4.821, 18.651], [8.237, 1.414, 19.186], [6.008, -0.228, 15.406], [1.434, 5.119, 19.901], [1.557, 3.294, 23.648], [6.807, 0.889, 21.637], [8.663, -0.258, 18.174], [3.312, 6.144, 21.642], [-0.204, 0.892, 21.642], [7.392, 6.981, 15.319], [5.056, 4.733, 22.125], [-0.199, 8.864, 21.843], [6.806, 6.142, 21.646], [4.471, 2.782, 11.565], [3.302, 8.863, 21.836], [8.551, 3.293, 23.656], [6.271, 1.684, 15.44], [2.869, 6.608, 16.269], [3.305, 7.395, 23.229], [1.951, 9.603, 17.561], [-0.197, 7.397, 23.236], [8.553, 4.734, 22.132], [1.444, 0.59, 18.832], [5.054, 0.85, 23.589], [6.803, 7.394, 23.233], [3.302, 0.889, 21.637], [2.709, 2.626, 18.681], [6.805, 8.861, 21.838], [5.055, 6.099, 23.602], [9.105, 7.117, 16.871], [-0.198, 2.146, 23.227], [6.425, 10.024, 17.992], [5.054, 9.977, 22.12], [-0.195, 6.144, 21.651], [8.551, 8.545, 23.661], [1.552, 9.981, 22.125], [5.051, 3.292, 23.649], [6.674, 5.948, 19.302], [2.342, -0.063, 13.41], [8.304, 9.002, 16.598], [9.173, 6.495, 19.094], [1.552, 0.854, 23.593], [8.552, 9.981, 22.126], [6.968, 2.567, 19.971], [1.556, 4.734, 22.126], [0.031, 2.92, 15.964], [8.549, 0.851, 23.6], [-0.053, 8.784, 18.024], [4.745, 2.683, 16.275], [8.79, 9.372, 19.992], [4.999, 9.93, 20.023], [1.914, 0.435, 15.862], [7.072, 7.265, 17.887], [3.95, -0.169, 17.771], [0.63, 1.604, 14.026], [7.046, 5.906, 14.564], [4.91, 1.798, 12.369], [0.224, 2.825, 14.637], [-0.153, 2.083, 17.031], [1.708, 8.339, 15.752], [1.584, 1.923, 18.66], [2.225, 5.589, 14.64], [0.197, 3.959, 13.886], [0.499, 8.398, 15.092], [6.83, 6.035, 13.206], [5.142, 0.084, 18.691], [6.963, 4.639, 15.11], [1.292, 0.285, 14.496], [2.83, 7.861, 17.934], [4.617, 7.395, 15.888], [6.215, 4.704, 17.675]]}, "run_times": ["melt and quench of 2 cells with the learned potential PET-MAD, 64 runs (166 atoms): 1,981 to 5,864 s each on 4 vCPUs (AMD EPYC, Intel Xeon).", "r²SCAN relaxation, 127 runs (166 atoms): 99 to 917 s each on 16 vCPUs (AMD EPYC, Intel Xeon).", "HSE06 single point, 4 runs (166 atoms): 399 to 1,049 s each on 16 vCPUs (AMD EPYC, Intel Xeon)."]}